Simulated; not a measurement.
{"formula": "Sr3Ga3Ge2SbO14", "space_group": "P321", "property": "vacancy", "of": {"defect": "Sr vacancy", "charge": 0}, "method": {"name": "r²SCAN supercell, relaxed in a fixed cell", "program": "dft", "known_error": "In 25 pure metals the vacancy's energy was 0.3 eV from the measured one on average and up to 1.1 eV off, and five vacancies other than O's in compounds with a gap were 0.2 to 1.1 eV too low; no alloy or metallic compound was checked, and of magnetic compounds only two oxides, whose O vacancies were 0.3 and 0.9 eV too high."}, "notes": ["It is in a supercell of 138 atoms that repeats every 10.3 Å.", "In the compound the chemical potential of Sr is at most its element's, and wherever it is lower, the vacancy costs less by as much.", "Only the neutral defect was calculated, though in a crystal with a gap a charged one may cost less.", "The values leave out spin–orbit coupling.", "The remaining notes are on the crystal's structure and ground state.", "The gap in r²SCAN is typically 20 to 30% too narrow, by our tests."], "caution": "Some of these results are doubtful; see the notes after them.", "structure": {"cell": {"a": 8.38, "c": 5.13}, "sites": [["Sr", "3e", 0.4284, 0, 0], ["Ga", "3f", 0.7548, 0, 0.5], ["Ge", "2d", "1/3", "2/3", 0.4715], ["Sb", "1a", 0, 0, 0], ["O", "2d", "1/3", "2/3", 0.8059], ["O", "6g", 0.0897, 0.2187, 0.769], ["O", "6g", 0.16, 0.6974, 0.3239]], "relaxed_in": "r²SCAN", "starting_structure": "a calculated one from the Materials Cloud three-dimensional crystals database, as copied in the data set Massive Atomic Diversity"}, "values": {"formation_energy_with_its_atom_put_in_its_element_eV": 11.05, "element_as": "fcc Sr (space group Fm-3m, ferromagnetic in r²SCAN, unlike the real metal; the moments lower that metal by about 8 meV per Sr atom)", "change_of_net_moment_muB": 0.0}, "ground_state": {"method": "r²SCAN", "program": "dft", "energy_above_hull_meV_per_atom": 0, "magnetic_order": "none"}, "notes_on_the_results": {"notes": ["With no atom moved, it would take 12.71 eV in a run without spin, and perhaps far less with spin.", "Relaxing moves the nearest atoms: 8 O by between 0.78 Å inwards and 0.56 Å outwards. That counts only the distance from the site, and the whole move is up to 1.79 Å. The distances that shorten by 0.4 Å or more, to under 3.6 Å, are 1 Ga–O from 3.59 to 1.89 Å, 1 O–O from 3.10 to 1.48 Å, 1 O–Sr from 3.81 to 3.41 Å, 3 O–Sr from 3.99 to 3.52 Å, 1 O–Sr from 4.41 to 3.59 Å, 1 Ge–O from 3.41 to 2.65 Å and 14 more, which may include new bonds. Further out, 1 Ge and 2 O move by 0.7 to 2.2 Å.", "The crystal's gap in r²SCAN is 3.92 eV, and the vacancy leaves 2.0 electrons in it, about 0.3 eV above the valence band. Further filled levels lie up to about 0.2 eV above the valence band.", "One Sr lies 9.8 Å away, about as far as the supercell reaches, yet its bond to one O, which is 6.9 Å from the defect, goes from 2.92 to 2.79 Å. So the distortion may be that of the defect and its copies together, and a lone one's may differ. A learned potential (PET-OMat) gave DFT its first guess, and found no other low minimum by pushing the atoms around this vacancy. Four further starting structures for DFT had a new bond between two of the vacancy's anions. One of those gave the lowest form. Also relaxed: the same site from its first guess, 0.49 eV higher (its largest move is O's 0.40 Å); the same site from a starting structure with bonded anions, 1.38 eV higher (its largest move is O's 1.46 Å, its shortest new contact is O–O at 1.49 Å and its highest filled level lies about 0.4 eV above the valence band); the same site from a starting structure with bonded anions, 1.77 eV higher (its largest move is O's 1.39 Å, its shortest new contact is O–O at 1.56 Å and its highest filled level lies about 0.5 eV above the valence band)."]}, "run_times": {"this_property": ["The learned potential PET-OMat, relaxations of a supercell with a vacancy (137 atoms, 1 defect position): 2.6 min on 16 vCPUs (AMD EPYC).", "r²SCAN relaxation in a fixed cell, 10 runs (2×2×2 k-mesh): from 59 s (137 atoms, 7 steps) to 5.4 min (138 atoms, 15 steps) on 16 vCPUs, summing to 24 min.", "r²SCAN single point, 22 runs (137 atoms): from 63 s (2×2×2 k-mesh, spin-polarised) to 3.5 min (12 k-points) on 16 vCPUs, summing to 44 min.", "r²SCAN single point, 2 runs (23 atoms): 9 s (48 k-points) and 11 s (72 k-points) on 4 vCPUs (AMD EPYC).", "Together these used 19 vCPU-hours.", "Its runs, timed or not, include those on the perfect crystal, but not any shared ones behind its element's energy."]}}